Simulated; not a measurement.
{"formula": "GdCu4Al8", "space_group": "I4/mmm", "property": "magnetic moments under pressure", "method": {"name": "r²SCAN, from cells of slightly less and more volume with the shape and atoms relaxed, at 0 K", "program": "dft", "known_error": "In our tests of r²SCAN on three strongly magnetic metals, the net moment's fall with pressure was within 12% of the measured one in two of them, but three times too small in YFe₂, and in 29 crystals whose d ln m/d ln V was 1 or more, another meta-GGA found no magnetic order in half, and typically differed by a factor of two in the rest."}, "notes": ["The remaining notes are on the crystal's structure and ground state.", "r²SCAN can choose the wrong magnetic order in a metal."], "values": {"log_moment_slope_with_log_volume": 0.02, "hydrostatic_bulk_modulus_GPa": 113}, "structure": {"cell": {"a": 8.748, "c": 5.1}, "sites": [["Gd", "2a", 0, 0, 0], ["Cu", "8f", 0.25, 0.25, 0.25], ["Al", "8i", 0.3481, 0, 0], ["Al", "8j", 0.2801, 0.5, 0]], "relaxed_in": "r²SCAN", "starting_structure": "a calculated one from the Materials Project"}, "ground_state": {"method": "r²SCAN", "program": "dft", "energy_above_hull_meV_per_atom": 0, "magnetic_order": "antiferromagnetic"}, "notes_on_the_results": {"notes": ["With 2% less and more volume (steps of 0.02 in ln V), and the shape and atoms relaxed, in the same magnetic order, the pressure changes by +2.36 and −2.16 GPa, which is a bulk modulus of 113 GPa. Each 1% of volume changes a by 0.33% and c by 0.34%.", "The integral of the spin density's size, which is 0.59 μB per atom, changes by −0.04% when squeezed and by +0.06% when stretched, so d ln m/d ln V is 0.02."]}, "run_times": {"this_property": ["r²SCAN relaxation in a fixed cell, 5 runs (26 atoms, 250 k-points, spin-polarised): from 37 s (1 step) to 71 s (3 steps) on 16 vCPUs (AMD EPYC), summing to 4.4 min."]}}